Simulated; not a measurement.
{"formula": "C26H32F2S2", "space_group": "P-1", "property": "Bader charges", "method": {"name": "r²SCAN+rVV10, with Bader's analysis of the density", "program": "our DFT code", "known_error": "In our tests on over 100 crystals, our DFT code's and VASP's mean charges of an element differed by 0.01 e in the median, and by about 0.3 e at most, in perchlorates, where our DFT code's match a calculation with all the electrons."}, "notes": ["Sites are numbered by element in the order of the structure's list, and are given only where an element's atoms differ by 0.05 e or more.", "A Bader charge is not an oxidation state: in a salt it's usually smaller, and in an alloy it also counts how the atoms share the space.", "Our own script averages the atoms' charges, and gives any maximum of the density on a bond between two like atoms of a non-metal or metalloid to those atoms.", "The remaining notes are on the crystal's structure and ground state.", "In a crystal of molecules, the gap in r²SCAN+rVV10 was typically 35 to 45% narrower than by G₀W₀ in our tests."], "structure": {"cell": {"a": 4.644, "b": 8.149, "c": 15.025, "alpha": 79.32, "beta": 83.35, "gamma": 77.2}, "sites": [["C", "2i", 0.002, 0.3398, 0.4824], ["C", "2i", 0.0196, 0.2963, 0.2089], ["C", "2i", 0.0576, 0.7609, 0.0387], ["C", "2i", 0.0365, 0.1974, 0.7952], ["C", "2i", 0.0834, 0.2532, 0.0453], ["C", "2i", 0.1357, 0.7139, 0.8732], ["C", "2i", 0.1709, 0.2073, 0.8818], ["C", "2i", 0.1875, 0.4385, 0.4325], ["C", "2i", 0.1953, 0.6024, 0.4467], ["C", "2i", 0.2635, 0.1881, 0.7159], ["C", "2i", 0.3855, 0.7083, 0.3925], ["C", "2i", 0.3663, 0.05, 0.6726], ["C", "2i", 0.4053, 0.3252, 0.6782], ["H", "2i", 0.0137, 0.2146, 0.4657], ["H", "2i", 0.072, 0.9117, 0.1942], ["H", "2i", 0.1377, 0.6887, 0.2204], ["H", "2i", 0.1367, 0.4021, 0.1946], ["H", "2i", 0.1345, 0.6855, 0.7314], ["H", "2i", 0.183, 0.8635, 0.0227], ["H", "2i", 0.1842, 0.1795, 0.2275], ["H", "2i", 0.2203, 0.6431, 0.0588], ["H", "2i", 0.21, 0.3553, 0.0283], ["H", "2i", 0.2468, 0.1354, 0.0647], ["H", "2i", 0.2634, 0.8152, 0.8563], ["H", "2i", 0.2977, 0.5952, 0.8915], ["H", "2i", 0.2967, 0.3096, 0.8673], ["H", "2i", 0.297, 0.9293, 0.6854], ["H", "2i", 0.3331, 0.0891, 0.9011], ["H", "2i", 0.3524, 0.4455, 0.7026], ["S", "2i", 0.3662, 0.9133, 0.4126], ["F", "2i", 0.3719, 0.3697, 0.3662]], "relaxed_in": "r²SCAN+rVV10", "starting_structure": "a measured one from the Crystallography Open Database"}, "values": {"mean_charges_e": {"C": 0.02, "H": 0.01, "S": 0.23, "F": -0.69}, "charges_of_unlike_sites_e": {"C1": 0.03, "C2": -0.02, "C3": 0.03, "C4": 0.04, "C5": 0.03, "C6": 0.04, "C7": 0.03, "C8": 0.48, "C9": 0.07, "C10": 0.03, "C11": -0.21, "C12": -0.28, "C13": -0.01, "H1": 0.08, "H2": 0.01, "H3": 0.02, "H4": 0.0, "H5": 0.0, "H6": -0.01, "H7": 0.01, "H8": -0.02, "H9": -0.01, "H10": -0.02, "H11": -0.01, "H12": -0.02, "H13": -0.01, "H14": 0.11, "H15": -0.01, "H16": 0.08}, "mean_basin_volumes_Å3": {"C": 9.2, "H": 6.9, "S": 25.0, "F": 15.7}}, "ground_state": {"method": "r²SCAN+rVV10", "program": "our DFT code", "energy_above_hull_meV_per_atom": 114, "magnetic_order": "none"}, "notes_on_the_results": {"notes": ["The remaining notes are on the crystal's structure and ground state.", "Its volume ends 5% smaller than in the measured structure from which it began. The calculation leaves out thermal and zero-point expansion."]}, "run_times": {"this_property": ["Our DFT code, r²SCAN+rVV10 single point with Bader charges (62 atoms, 80 k-points): 39 s on 16 vCPUs (AMD EPYC)."]}}